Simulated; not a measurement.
{"formula": "GeVMoO6", "space_group": "Pc", "property": "electronic permittivity and Born charges", "method": {"name": "HSE06 perturbation theory, with the ions held, on the structure from r²SCAN+U (U = 1 eV on V and 2.7 eV on Mo), in its magnetic order", "program": "dft", "known_error": "In our tests of HSE06 on 15 magnetic insulators, beside four in which it gave no value or didn't finish, the electronic permittivity was typically 6% from the measured one, and no crystal's mean error was much over 10%, except in two compounds of Eu, whose values were 20 and 51% too high, but no tested crystal had a moment on a 4d or 5d metal."}, "notes": ["The indices and the reflectance, at normal incidence, hold well below the gap and above the vibrations, and the polarisability is by Clausius and Mossotti's relation. A single permittivity is a mean over directions, and the single index and the reflectance follow from the mean electronic permittivity. The principal indices are listed lowest first, and the birefringence is their spread.", "Tensors have x along a and y in the plane of a and b, and a Born tensor is that of the atom at its site's listed position, with a row for each direction of the field. An element's sites are numbered in the structure's order.", "The structure's stability wasn't tested in HSE06.", "The remaining notes are on the crystal's structure and ground state.", "The gap in r²SCAN+U may be too narrow, but a U on Mo or W can also open a gap in a crystal that is really a metal.", "r²SCAN+U can choose the wrong magnetic order, or give one to a crystal that really has none.", "A U can give moments to a compound with one d electron that really has none, as it does the metal SrVO₃, and VO₂, whose ions really pair.", "With a U, an order of the d orbitals can distort a crystal far more than it really does."], "caution": "Some of these results are doubtful; see the notes after them.", "structure": {"cell": {"a": 4.525, "b": 4.526, "c": 10.027, "beta": 116.26}, "sites": [["Ge", "2a", 0, 0.2483, 0], ["V", "2a", 0.3226, 0.2549, 0.3331], ["Mo", "2a", 0.6647, 0.2516, 0.6645], ["O", "2a", 0.0475, 0.4571, 0.843], ["O", "2a", 0.2899, 0.0378, 0.4919], ["O", "2a", 0.3537, 0.4352, 0.1621], ["O", "2a", 0.6463, 0.0575, 0.8391], ["O", "2a", 0.7045, 0.4502, 0.4959], ["O", "2a", 0.9787, 0.0583, 0.1631]], "relaxed_in": "r²SCAN+U (U = 1 eV on V and 2.7 eV on Mo)", "starting_structure": "a calculated one from the Alexandria database"}, "values": {"electronic_permittivity": 7.47, "refractive_index": 2.73, "principal_refractive_indices": [2.643, 2.751, 2.802], "birefringence": 0.159, "reflectance_below_the_gap": 0.216, "electronic_polarisability_Å3_per_formula_unit": 15.0, "electronic_permittivity_tensor": [[7.5, 0, 0.43], [0, 7.57, 0], [0.43, 0, 7.34]], "born_charges_e": [{"site": "Ge", "mean": 4.94, "tensor": [[4.88, -0.49, -0.37], [-0.58, 4.93, -0.37], [-0.11, 0.32, 5.01]]}, {"site": "V", "mean": 5.73, "tensor": [[5.33, -1.12, -0.09], [-1.05, 5.6, 0.28], [-0.3, 0.15, 6.25]]}, {"site": "Mo", "mean": 4.98, "tensor": [[4.7, -1.15, -0.86], [-1.15, 4.8, -1.09], [-0.85, -0.8, 5.44]]}, {"site": "O1", "mean": -2.31, "tensor": [[-2.4, -1.29, 0.62], [-1.34, -2.61, 0.71], [0.35, 0.31, -1.92]]}, {"site": "O2", "mean": -2.79, "tensor": [[-2.07, -0.97, -0.42], [-1.34, -2.65, 0.05], [0.1, 0.14, -3.64]]}, {"site": "O3", "mean": -2.56, "tensor": [[-2.9, -1.76, 0.8], [-1.1, -2.49, 0.11], [0.14, -0.21, -2.29]]}, {"site": "O4", "mean": -2.77, "tensor": [[-2.76, -1.47, 0.55], [-1.41, -2.77, 0.7], [0.25, 0.21, -2.78]]}, {"site": "O5", "mean": -2.69, "tensor": [[-2.4, -0.98, -0.11], [-0.67, -1.96, 0.21], [0.24, 0.25, -3.69]]}, {"site": "O6", "mean": -2.53, "tensor": [[-2.39, -1.04, -0.13], [-1.66, -2.83, -0.88], [0.18, -0.18, -2.37]]}]}, "ground_state": {"method": "r²SCAN+U", "program": "dft", "energy_above_hull_meV_per_atom": 16, "magnetic_order": "antiferromagnetic"}, "notes_on_the_results": {"notes": ["Where the gap without exact exchange is narrow or closed, as it is here, HSE06's electronic permittivity can be far off.", "The remaining notes are on the crystal's structure and ground state.", "The crystal's relaxation began in space group P4_2nm with 18 atoms in the primitive cell, and didn't keep that symmetry."]}, "run_times": {"this_property": ["HSE06 single point (18 atoms, 48 k-points, spin-polarised): 8.9 min on 16 vCPUs (Intel Xeon).", "HSE06 DFPT permittivity and Born charges with their ground state (18 atoms, 48 k-points, further k-points of its own for the field's response, spin-polarised): 14 min on 32 vCPUs (Intel Xeon).", "Together these used 9.9 vCPU-hours."]}}